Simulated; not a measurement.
{"film": "ZrAl3", "face": "D0₂₃-ZrAl₃(110)", "precursor": "ZrCp2Cl2", "co_reactants": ["AlCl3", "H2"], "abbreviations": {"CpH": "cyclopentadiene, C5H6", "Cp": "cyclopentadienyl, C5H5"}, "about": "A calculated cycle of thermal atomic layer deposition (ALD), in growth on one face of the film itself, so it says nothing of nucleation on another material. Its values are calculated, and use a measurement only where they say so. The precursor and the process may never have been tried, and volatility wasn't calculated. * marks an adsorbed species, (g) a gas and (s) a solid. Formulas show which atoms are joined, and no multiple bonds.", "caveat": "In rev-vdW-DF2's tests of this slab with Cl, CO and an adatom, a finer k-mesh than the energies' moved an energy of adsorption by up to 0.03 eV (1.9%), a wider cell (where the site was the same) by 0.01 eV (0.7%), and more held layers by 0.05 eV (3.6%), where the percentages are of those energies' mean size. The film is taken to be this form of the crystal, though it may grow in another, or be amorphous.", "series": ["Thermal ALD on D0₂₃-ZrAl₃(110) with AlCl3 and then H2, in which the metal's precursor changes", "Thermal ALD on D0₂₃-ZrAl₃(110) from ZrCp2Cl2, in which the co-reactant changes", "Thermal ALD from ZrCp2Cl2 and AlCl3 and then H2, in which the film or its face changes"], "conditions": "ZrCp2Cl2 at 10 Pa for 2 s, then AlCl3 at 100 Pa for 10 s, then H2 at 100 Pa for 10 s, each followed by 5 s in vacuum. Single AlCl3 units are in equilibrium with larger molecules, which are taken to land as such units with no barrier.", "method": {"slab": "The slab was cut from the crystal at rev-vdW-DF2's lattice (a = 4.007, c = 17.296 Å), and is 8.6 Å thick, with its lowest 57% of atoms held and Al outermost. In rev-vdW-DF2 it had the lowest surface energy of 26 endings of 5 low-index faces that aren't polar, each in its smallest cell, at chemical potentials midway between those of the film's equilibria with its two neighbouring solids.", "dft": "Plane-wave PAW DFT in our DFT code. Each adsorbed fragment and each step was calculated alone on a slab about 11 to 14 Å wide. Learned potentials proposed poses and paths, and rev-vdW-DF2 gave the structures and the adsorbates' harmonic vibrations. r²SCAN+rVV10, optB88-vdW and RPBE are single points on those. optB88-vdW is close kin to rev-vdW-DF2, so their agreement shows little. RPBE has no dispersion, and can leave a molecule unbound on those structures, which acts as a false barrier to its landing, so its kinetics means little for bulky precursors.", "network": "The steps were listed by rule: the loss of each ligand, the scissions of small fragments, chosen transfers of H and of ligands, and the ways to volatile products. A step outside that list may be faster. A metal complex or silane that any of our cycles doses is taken only in the pose in which it lands, even where a step makes it on the face. Some have a form that is lower by 0.2 to about 2 eV, so such a step can be far too slow. A larger ligand breaks down only by the one or two routes that a rough search with the learned potential PET-MAD found easiest, and takes H in one order. That choice matters: for one Ru precursor, adding other cycles' carbon fragments cut the growth 7 to 600 times, and the precursor's own deposition thousands of times. The co-reactant by itself runs on all this cycle's steps, which depend on the precursor's ligands, so its own deposit, and whether growth counts as self-limited, can differ greatly between cycles on one face.", "rates": "Harmonic transition-state theory, on the adsorbates' own modes less a saddle's lowest, with those under 50 cm⁻¹ raised to that, and ideal gases with their full entropy. There's no tunnelling, and equivalent paths count once. Diffusion and a molecule's landing in its adsorbed state are assumed to have no barrier. An atom joins or leaves a solid, with no barrier, as a bare adatom. On a flat face a lone one usually lies well above the solid, so the last ligand may leave more easily at a real step or island. A metal atom can also do so with one of the face's O, as at a kink, and in a further run with one halogen. Either can give etching, which may or may not be real. Where DFT's layers of a compound film's own elements, or of Al or Zn, gather into islands, atoms also pass straight between those and the solids, which can speed etching as well as growth, though a step's values are a lone adatom's. Other atoms first have to leave theirs.", "simulation": "Our own mean-field rate equations, with 15 sites a nm² and nothing fitted to measurements, ran from the clean face for up to 100 cycles. Residues can go on building up for thousands, so even a growth that isn't marked as still changing may later fall, or stop. By-products never return, one with a metal, Si or B but no C or H leaves no faster than its vapour pressure in that functional allows (where it isn't also a reactant, and the calculated solids and 100 Pa of O2 can make it up; RPBE's is often many powers of ten above the others', and can give false etching), and the face keeps its structure. In a cycle, residues stay on top and block the face, and a solid that their chemical potentials favour is only noted. The precursor was also run by itself, on the steps that all its cycles on this face share, and once more with its metal's carbides, nitrides, oxides and phosphides free to grow and one atomic layer of the film within reach. Any carbon of its own can also become graphite, with no barrier, in a third such run, and in no other. In those three its own O, and its N except on a nitride, are crowded as its other fragments are. No other solid has a surface of its own, so the model can miss the growth of an oxide that ends a real window. The cycles ended sooner only where they repeated exactly, or were very slow to integrate. Any others are marked as still changing if their deposit varied by over 5% plus 0.005 atoms a nm² in the last 30, unless they swing. A swing's mean can depend on the time steps. The metal and each calculated compound of the film's two elements can grow, with no barrier to nucleation or to mixing, though a bare metal atom reaches a compound only through its pure solid, and one atomic layer of the earlier film can react in each cycle, or in the whole of a reactant's run by itself. Many windows rest on that depth. Bare foreign adatoms that are under 1e-20 a site name no solid, unless the face also holds islands of them, or bare carbon chains.", "crowding": "A fragment's binding weakens as in DFT's layers of it, or of one with the same two or more atoms other than H, and steeply beyond the densest, which a small cell can make too sharp for a large ligand. Any other, and NH3, is raised by the layer's spreading pressure times its van der Waals footprint, and if it's volatile by at most its binding. Any attraction in DFT's layers is left out, unless single atoms gather into islands. A gas with a calculated vapour pressure counts as volatile above 1e-4 Pa, a sharp switch that can itself start or stop the growth. Only this cycle's own layers lend their curves, so another cycle on this face may crowd the same fragment differently. A molecule that may lie on top of the layer takes almost no room, so one that evaporates slowly can pile up past a layer. A metal complex's saddle is raised as its reactants are, and any other by the mean of its two sides. There are no hydrogen bonds between unlike species, so NH3 and H2O are hindered too much. In 5678 of our rev-vdW-DF2 calculations of a fragment or a saddle in a layer of another, made after this rule was chosen, the mean rise was 0.52 eV, and 0.80 eV by this rule, whose mean error was 0.50 eV (77% of the rises' mean size). 40% of those layers were of O, CO, Cl or F, and 75% on pure metals. A full layer can jam, since a step's products need their whole size in it, which can give a false lack of growth. Growth can be very sensitive to those sizes: making one residue 7% smaller cut one cycle's a hundredfold, and giving fragments that differ only in H their own sizes, in place of one, moved some onsets by over 200 K, in several functionals alike. The model also assumes that H crowds only H, that bare metal atoms crowd only each other, that a co-reactant's own O, N, halogen, Si, B, Al or Zn species crowd only each other (but for O beside a halide or oxide precursor), and that all the rest crowd each other. In DFT's layers those groups do crowd each other. The assumption stands in for a real layer's defects and for reactions on top of it, so the groups' amounts can add up to more than a real face holds. One further run has a single group. Where a layer was calculated in two cells, and its lone fragment binds more strongly in the wider one than in the narrower, that gain is left out, as is any smaller repulsion."}, "checks_against_measurements": ["This model missed our pass mark against published processes (70% of each outcome right, and temperatures within 50 K, better than guessing their median and 75% in order). So did an earlier version, whose cases guided its changes. It ran at its own doses, on flat faces, and is fitted to no case, but wasn't built blind to any. Growth counted, self-limited or not, at any temperature that the paper tried, unless one foreign solid stayed favoured. The figures are rev-vdW-DF2's. Its new cases are too few for a pass. Of 6 processes that grew the metal, it grew it in 3, but all of those are just old cases with one more dose. In 6 that grew an oxide or a nitride, it grew no metal, but nothing else either. For 7 precursors, its temperatures of decomposition were a mean 219 K from the published ones (42% of the absolute temperature; +162 K with its sign), or 120 K (23%; +40 K) if their carbon can become graphite, against 85 K for guessing their median. Many of the published ones are only upper bounds, and one is disputed. On the old cases, which are no test of the changes, it grew the metal in 19 of the 24 that did (RPBE in 4, and rev-vdW-DF2 in 2 if every adsorbate crowds every other), and wrongly in 3 of the 11 that didn't. It was off by 78 K (16%; +58 K) in 18 lowest reported temperatures of growth, against 47 K for guessing, and by 267 K (50%; +255 K) in 8 of decomposition, or 126 K (24%; +37 K) with graphite, against 86 K. Temperatures outside 50 to 650 °C count as those ends, and without graphite 9 of the 15 precursors didn't decompose below 650 °C. Most of the processes that grew the metal burn the ligands of Ru, Rh or Ir, and none confirms the model's growth from a chloride, or of a silicide or an aluminide.", "The model also missed our pass mark on published processes for Co, Cu, Ni, Pt, W and four nitrides, with no silicide or aluminide among them. They were listed beforehand, but the model was then changed after runs on closely related cycles, and a few weren't calculated. In rev-vdW-DF2 it grew the metal in 13 of 15 that did (7 if every adsorbate crowds every other, and 4 in RPBE), though two of those were only a Cu precursor's own decomposition. The count stayed at 13 until more of nitrogen's steps were added, which made it 14, but that came after these results had been seen, so the gain is no test. It grew the metal in just 2 of 12 more that had been set aside as poorer tests. It grew a conducting nitride in 2 of 10 that did, and only from 450 °C. Of 28 that gave an oxide, another nitride or nothing, it wrongly grew the conductor in 11 (4 with that crowding), and nothing in 14. With O₂ or O₃ as the only co-reactant, all 12 processes of Co, Cu, Ni and W really gave oxides, but it gave the metal in 7. It was off by a mean 122 K (23% of the absolute temperature; +89 K with its sign) in 11 lowest reported temperatures of growth, most of all on the nitrides, against 79 K for guessing their median. In 11 temperatures of decomposition, many only bounds and none on Cu or Ni, it was off by 264 K (51%; +264 K), or 135 K (26%; +84 K) with graphite, against 66 K. Those figures count as 650 °C the 2 that didn't grow below that, and the 7 that didn't decompose (1 with graphite).", "Against the tabulated enthalpies of 26 whole reactions of 12 precursors (halides, carbonyls and RuO₄), for each molecule of precursor, the mean absolute error was 1.57 eV (47% of the mean size) in rev-vdW-DF2, 1.59 (47%) in r²SCAN+rVV10, 1.94 (57%) in optB88-vdW and 1.76 (52%) in RPBE. Every one was too far uphill in every method, so the methods' spread doesn't show this error. VASP repeated three of them in all but RPBE, and was a further 0.05 to 0.36 eV uphill (2% to 13% of the error). In rev-vdW-DF2, 93 differences between them of over 0.3 eV (5.1 on average) were 15% off, and 95% had the right sign. So rev-vdW-DF2 missed our pass mark (0.5 eV and 15%). For 3 that burn two precursors' ligands, the mean absolute error was 5.53 eV (8.9% of the mean size) in rev-vdW-DF2, 4.46 (7.1%) in r²SCAN+rVV10, 5.67 (9.1%) in optB88-vdW and 4.88 (7.8%) in RPBE. So rev-vdW-DF2 missed our pass mark (the same).", "Against 15 barriers of small molecules on Ru, Rh, Ir and NiAl, derived from measurements (three are those of functionals that match molecular beams, one of them RPBE), the mean absolute error was 0.41 eV (46% of the mean size) in rev-vdW-DF2, 0.50 (55%) in r²SCAN+rVV10, 0.35 (39%) in optB88-vdW and 0.16 (18%) in RPBE. On average rev-vdW-DF2 put the 7 from the gas 0.56 eV (77%) too low, the 5 splittings on the surface 0.29 eV (31%) too low and the 3 recombinations 0.28 eV (22%) too high. In rev-vdW-DF2, 29 differences between them of over 0.2 eV (0.87 on average) were 58% off, and 86% had the right sign. So rev-vdW-DF2 missed our pass mark (0.2 eV and 25%, with differences under 50% off and 85% right in sign). RPBE met it. Trends between faces are barely tested. No measured case had a halogen, a precursor or a large ligand, or was on Mo or a silicide.", "Against 9 binding energies of H, O and small molecules on Ru, Rh and Ir, derived from measurements, the mean absolute error was 0.33 eV (29% of the mean size) in rev-vdW-DF2, 0.49 (43%) in r²SCAN+rVV10, 0.33 (29%) in optB88-vdW and 0.29 (25%) in RPBE. In rev-vdW-DF2, all of them were too strong. RPBE's error is mostly that of NH₃ and two alkanes, which it binds too weakly or not at all. In rev-vdW-DF2, 7 differences between them of over 0.2 eV (0.61 on average) were 25% off, and 100% had the right sign. So rev-vdW-DF2 missed our pass mark (0.2 eV and 25%, with differences under 50% off and 85% right in sign). Trends between faces are barely tested. No measured case had a halogen, a precursor or a large ligand, or was on Mo or a compound."], "this_network": {"fragments": 68, "steps": {"with a saddle": 91, "with no saddle on their lowest proposed path": 2, "with an estimated top": 7, "dropped, since a fragment of theirs falls apart by itself": 1}, "layers": 12}, "how_steps_are_given": "Each functional's list is the reaction energy and the barrier (electronic, in eV), and log10 of the rate constant per second at 200, 300 and 400 °C. All are for the bare face, and count from reactants that lie apart, so crowding changes them. A rate is the constant times each reactant's coverage, and a landing's is for one site at its dose's pressure. The bonds and the prefactor are rev-vdW-DF2's, and the prefactor goes with the electronic barrier at 300 °C. The lists of fastest steps rank only scissions, chosen transfers and desorption, and not additions or most other reverse steps, which may be faster.", "cycle": {"simulation": "rev-vdW-DF2's at 400 °C", "outcome": "etching, with solid C favoured; a dose converts or removes nearly all of the main solid within reach, so the amounts may depend on that assumed depth", "route": "A closed route for one unit of film, which doesn't run at any useful rate. It's pieced together from the commonest steps in any of that simulation's cycles, with a preference for taking up a co-reactant and for ordinary by-products.", "net": {"reaction": "ZrCp2Cl2(g) + 11/6 [AlCl3]2(g) + 13/2 H2(g) → ZrAl3(s) + 2/3 AlCl3(g) + 2 CpH(g) + 11 HCl(g)", "electronic energy, and free energy at 200, 300 and 400 °C with each gas at 1 bar, in eV": {"rev-vdW-DF2": [14.8, 11.49, 10.8, 10.12], "r²SCAN+rVV10": [15.77, 12.46, 11.77, 11.1], "optB88-vdW": [15.89, 12.58, 11.89, 11.22], "RPBE": [13.15, 9.85, 9.15, 8.48]}, "agreement": "The functionals agree on the sign at 300 °C, where they differ by up to 2.74 eV, or 25% of its mean size."}, "doses": [{"dose": "ZrCp2Cl2", "sum": "13/6 ZrAl3(s) + ZrCp2Cl2(g) → 1/2 Zr2Al3(s) + 13/6 ZrAl2(s) + 2/3 AlCl3(g) + 2 CCHCHCC* + 3 H2(g)", "steps": [{"step": "ZrCp2Cl2(g) → ZrCp2Cl2*", "rev-vdW-DF2": [-0.99, 0.0, 3.7, 3.6, 3.6], "r²SCAN+rVV10": [-1.04, 0.0, 3.7, 3.6, 3.6], "optB88-vdW": [-1.1, 0.0, 3.7, 3.6, 3.6], "RPBE": [-0.01, 0.0, -1.2, -1.0, -0.8]}, {"step": "ZrAl3(s) → ZrAl2(s) + Al*", "times": "13/6", "reaction_energy_eV": {"rev-vdW-DF2": 0.38, "r²SCAN+rVV10": 0.33, "optB88-vdW": 0.37, "RPBE": 0.32}}, {"step": "ZrCp2Cl* → ZrCpCl* + (Cp)*", "rev-vdW-DF2": [-0.26, 5.6, 6.9, 7.9], "r²SCAN+rVV10": [-0.31, 5.6, 6.9, 7.9], "optB88-vdW": [-0.16, 0.85, 4.6, 6.1, 7.2], "RPBE": [-0.22, 0.99, 3.1, 4.9, 6.1], "bonds_at_the_saddle": "Zr–C 3.18 Å", "log10_prefactor": 13.6}, {"step": "ZrCpCl* → ZrCl* + (Cp)*", "note": "Its top is the highest of several saddles.", "rev-vdW-DF2": [1.12, 1.74, -4.5, -1.3, 0.9], "r²SCAN+rVV10": [1.22, 1.88, -6.0, -2.5, -0.1], "optB88-vdW": [1.08, 1.68, -3.8, -0.8, 1.4], "RPBE": [0.94, 1.55, -2.5, 0.3, 2.3], "bonds_at_the_saddle": "Zr–C 4.04 Å", "log10_prefactor": 14.0}, {"step": "(Cp)* → cyclo[CCHCHCHCH]* + H*", "times": "2", "rev-vdW-DF2": [0.28, 1.22, 1.5, 3.5, 4.9], "r²SCAN+rVV10": [0.3, 1.29, 0.8, 2.9, 4.4], "optB88-vdW": [0.25, 1.32, 0.5, 2.7, 4.2], "RPBE": [0.3, 1.41, -0.5, 1.8, 3.4], "bonds_at_the_saddle": "C–H 1.67 Å", "log10_prefactor": 14.2}, {"step": "cyclo[CCHCHCHCH]* → cyclo[CCCHCHCH]* + H*", "times": "2", "rev-vdW-DF2": [-0.02, 0.97, 3.9, 5.4, 6.5], "r²SCAN+rVV10": [-0.03, 0.94, 4.2, 5.6, 6.7], "optB88-vdW": [0.04, 1.06, 2.9, 4.6, 5.8], "RPBE": [0.32, 1.26, 0.8, 2.8, 4.3], "bonds_at_the_saddle": "C–H 1.59 Å", "log10_prefactor": 14.0}, {"step": "cyclo[CCCHCHCH]* → CCHCHCHC*", "times": "2", "rev-vdW-DF2": [0.64, 0.98, 3.2, 5.0, 6.3], "r²SCAN+rVV10": [0.59, 1.03, 2.6, 4.5, 5.9], "optB88-vdW": [0.51, 0.91, 3.9, 5.6, 6.8], "RPBE": [0.65, 0.95, 3.5, 5.3, 6.5], "bonds_at_the_saddle": "C–C 2.25 Å", "log10_prefactor": 13.6}, {"step": "CCHCHCHC* → CCHCHCC* + H*", "times": "2", "rev-vdW-DF2": [0.2, 1.01, 3.7, 5.4, 6.5], "r²SCAN+rVV10": [0.18, 1.13, 2.4, 4.3, 5.6], "optB88-vdW": [0.2, 1.05, 3.3, 5.0, 6.2], "RPBE": [0.32, 1.18, 1.9, 3.8, 5.2], "bonds_at_the_saddle": "C–H 1.52 Å", "log10_prefactor": 14.2}, {"step": "ZrCl* → Zr* + Cl*", "rev-vdW-DF2": [0.76, 1.24, -0.8, 1.5, 3.1], "r²SCAN+rVV10": [0.78, 1.34, -1.9, 0.6, 2.3], "optB88-vdW": [0.79, 1.25, -0.9, 1.4, 3.0], "RPBE": [0.86, 1.34, -1.9, 0.6, 2.4], "bonds_at_the_saddle": "Zr–Cl 3.53 Å", "log10_prefactor": 12.4}, {"step": "2 H* → H2*", "times": "3", "note": "Its top is the highest of several saddles.", "rev-vdW-DF2": [0.5, 1.0, 2.9, 4.7, 6.0], "r²SCAN+rVV10": [0.6, 1.1, 1.8, 3.8, 5.2], "optB88-vdW": [0.48, 1.07, 2.1, 4.1, 5.5], "RPBE": [0.38, 1.03, 2.6, 4.5, 5.8], "bonds_at_the_saddle": "H–H 1.08 Å", "log10_prefactor": 13.5}, {"step": "H2* → H2(g)", "times": "3", "rev-vdW-DF2": [0.06, 0.06, 11.4, 11.4, 11.3], "r²SCAN+rVV10": [0.05, 0.05, 11.5, 11.4, 11.4], "optB88-vdW": [0.07, 0.07, 11.3, 11.3, 11.2], "RPBE": [-0.01, 0.0, 12.1, 11.9, 11.8], "log10_prefactor": 11.9}, {"step": "Zr* → Zr(s)", "reaction_energy_eV": {"rev-vdW-DF2": -0.55, "r²SCAN+rVV10": -0.43, "optB88-vdW": -0.56, "RPBE": -0.34}}, {"step": "2/3 Zr(s) + Al* → 1/3 Zr2Al3(s)", "times": "3/2", "reaction_energy_eV": {"rev-vdW-DF2": -0.89, "r²SCAN+rVV10": -1.02, "optB88-vdW": -0.87, "RPBE": -0.86}}, {"step": "Al* + Cl* → AlCl*", "times": "2/3", "rev-vdW-DF2": [0.34, 0.62, 6.2, 7.3, 8.1], "r²SCAN+rVV10": [0.29, 0.7, 5.2, 6.5, 7.5], "optB88-vdW": [0.33, 0.59, 6.4, 7.5, 8.3], "RPBE": [0.24, 0.61, 6.2, 7.4, 8.2], "bonds_at_the_saddle": "Al–Cl 2.81 Å", "log10_prefactor": 12.7}, {"step": "AlCl* + Cl* → AlCl2*", "times": "2/3", "rev-vdW-DF2": [-0.1, 0.17, 10.8, 11.2, 11.4], "r²SCAN+rVV10": [-0.02, 0.27, 9.8, 10.3, 10.6], "optB88-vdW": [-0.12, 0.15, 11.0, 11.3, 11.5], "RPBE": [-0.02, 0.21, 10.3, 10.8, 11.0], "bonds_at_the_saddle": "Al–Cl 3.08 Å", "log10_prefactor": 12.6}, {"step": "ZrCp2Cl2* + AlCl2* → ZrCp2Cl* + AlCl3*", "rev-vdW-DF2": [-0.52, 0.0, 13.0, 13.1, 13.1], "r²SCAN+rVV10": [-0.5, 0.0, 13.0, 13.1, 13.1], "optB88-vdW": [-0.51, 0.0, 13.0, 13.1, 13.1], "RPBE": [-0.22, 0.32, 8.1, 8.7, 9.1], "bonds_at_the_saddle": "Zr–Cl 3.15 Å, Cl–Al 2.60 Å", "log10_prefactor": 13.1}, {"step": "AlCl3* → AlCl2* + Cl*", "times": "1/3", "rev-vdW-DF2": [-0.02, 0.14, 11.3, 11.6, 11.8], "r²SCAN+rVV10": [0.03, 0.19, 10.8, 11.2, 11.4], "optB88-vdW": [0.02, 0.16, 11.1, 11.4, 11.6], "RPBE": [-0.08, 0.15, 11.2, 11.5, 11.7], "bonds_at_the_saddle": "Al–Cl 2.97 Å", "log10_prefactor": 12.8}, {"step": "AlCl3* → AlCl3(g)", "times": "2/3", "rev-vdW-DF2": [2.21, 2.21, -6.4, -2.5, 0.3], "r²SCAN+rVV10": [2.31, 2.31, -7.4, -3.3, -0.4], "optB88-vdW": [2.2, 2.2, -6.2, -2.3, 0.4], "RPBE": [1.38, 1.38, 2.5, 4.9, 6.5], "log10_prefactor": 17.0}]}, {"dose": "AlCl3", "sum": "1/2 Zr2Al3(s) + 13/6 ZrAl2(s) + 11/6 [AlCl3]2(g) → 19/6 ZrAl3(s) + 11 Cl*", "steps": [{"step": "[AlCl3]2(g) → 2 AlCl3*", "times": "11/6", "rev-vdW-DF2": [-3.17, 0.0, 4.6, 3.9, 2.5], "r²SCAN+rVV10": [-3.18, 0.0, 4.7, 4.5, 3.7], "optB88-vdW": [-3.1, 0.0, 4.7, 4.1, 2.8], "RPBE": [-1.85, 0.0, 2.6, 1.1, 0.0]}, {"step": "AlCl3* → AlCl2* + Cl*", "times": "11/3", "values": "as above"}, {"step": "AlCl2* → AlCl* + Cl*", "times": "11/3", "rev-vdW-DF2": [0.1, 0.26, 9.9, 10.4, 10.7], "r²SCAN+rVV10": [0.02, 0.29, 9.6, 10.2, 10.6], "optB88-vdW": [0.12, 0.26, 9.9, 10.4, 10.7], "RPBE": [0.02, 0.23, 10.2, 10.7, 11.0], "bonds_at_the_saddle": "Al–Cl 3.08 Å", "log10_prefactor": 12.7}, {"step": "AlCl* → Al* + Cl*", "times": "11/3", "rev-vdW-DF2": [-0.34, 0.27, 9.5, 10.0, 10.3], "r²SCAN+rVV10": [-0.29, 0.42, 7.9, 8.7, 9.2], "optB88-vdW": [-0.33, 0.27, 9.5, 10.0, 10.3], "RPBE": [-0.24, 0.37, 8.5, 9.1, 9.6], "bonds_at_the_saddle": "Al–Cl 2.81 Å", "log10_prefactor": 12.4}, {"step": "Zr2Al3(s) + Al* → 2 ZrAl2(s)", "times": "1/2", "reaction_energy_eV": {"rev-vdW-DF2": -0.63, "r²SCAN+rVV10": -0.85, "optB88-vdW": -0.58, "RPBE": -0.62}}, {"step": "ZrAl2(s) + Al* → ZrAl3(s)", "times": "19/6", "reaction_energy_eV": {"rev-vdW-DF2": -0.38, "r²SCAN+rVV10": -0.33, "optB88-vdW": -0.37, "RPBE": -0.32}}]}, {"dose": "H2", "sum": "2 CCHCHCC* + 19/2 H2(g) + 11 Cl* → 2 CpH(g) + 11 HCl(g)", "steps": [{"step": "H2(g) → H2*", "times": "19/2", "rev-vdW-DF2": [-0.06, 0.0, 5.8, 5.7, 5.7], "r²SCAN+rVV10": [-0.05, 0.0, 5.8, 5.7, 5.7], "optB88-vdW": [-0.07, 0.0, 5.8, 5.7, 5.7], "RPBE": [0.01, 0.01, 5.8, 5.7, 5.7]}, {"step": "H2* → 2 H*", "times": "19/2", "note": "Its top is the highest of several saddles.", "rev-vdW-DF2": [-0.5, 0.49, 5.4, 6.1, 6.6], "r²SCAN+rVV10": [-0.6, 0.51, 5.2, 6.0, 6.5], "optB88-vdW": [-0.48, 0.59, 4.4, 5.3, 5.9], "RPBE": [-0.38, 0.65, 3.7, 4.7, 5.4], "bonds_at_the_saddle": "H–H 1.08 Å", "log10_prefactor": 10.4}, {"step": "CCHCHCC* + H* → CCHCHCHC*", "times": "2", "rev-vdW-DF2": [-0.2, 0.8, 4.2, 5.6, 6.7], "r²SCAN+rVV10": [-0.18, 0.96, 2.5, 4.3, 5.6], "optB88-vdW": [-0.2, 0.85, 3.7, 5.3, 6.4], "RPBE": [-0.32, 0.86, 3.6, 5.2, 6.3], "bonds_at_the_saddle": "C–H 1.52 Å", "log10_prefactor": 12.7}, {"step": "CCHCHCHC* → cyclo[CCCHCHCH]*", "times": "2", "rev-vdW-DF2": [-0.64, 0.34, 9.3, 10.0, 10.4], "r²SCAN+rVV10": [-0.59, 0.44, 8.2, 9.1, 9.6], "optB88-vdW": [-0.51, 0.4, 8.7, 9.4, 10.0], "RPBE": [-0.65, 0.3, 9.8, 10.3, 10.7], "bonds_at_the_saddle": "C–C 2.25 Å", "log10_prefactor": 13.0}, {"step": "cyclo[CCCHCHCH]* + H* → cyclo[CCHCHCHCH]*", "times": "2", "rev-vdW-DF2": [0.02, 1.0, 2.6, 4.5, 5.8], "r²SCAN+rVV10": [0.03, 0.97, 2.9, 4.7, 6.0], "optB88-vdW": [-0.04, 1.03, 2.3, 4.2, 5.6], "RPBE": [-0.32, 0.94, 3.1, 4.9, 6.2], "bonds_at_the_saddle": "C–H 1.59 Å", "log10_prefactor": 13.2}, {"step": "cyclo[CCHCHCHCH]* + H* → (Cp)*", "times": "2", "rev-vdW-DF2": [-0.28, 0.95, 3.2, 4.9, 6.1], "r²SCAN+rVV10": [-0.3, 0.99, 2.8, 4.5, 5.8], "optB88-vdW": [-0.25, 1.07, 1.9, 3.8, 5.2], "RPBE": [-0.3, 1.12, 1.4, 3.4, 4.9], "bonds_at_the_saddle": "C–H 1.67 Å", "log10_prefactor": 13.2}, {"step": "(Cp)* + H* → CpH*", "times": "2", "rev-vdW-DF2": [0.21, 1.08, 1.1, 3.0, 4.4], "r²SCAN+rVV10": [0.28, 1.16, 0.2, 2.3, 3.8], "optB88-vdW": [0.19, 1.13, 0.6, 2.7, 4.1], "RPBE": [0.18, 1.18, 0.1, 2.2, 3.7], "bonds_at_the_saddle": "C–H 1.43 Å", "log10_prefactor": 12.6}, {"step": "CpH* → CpH(g)", "times": "2", "rev-vdW-DF2": [1.19, 1.19, 5.3, 7.4, 8.8], "r²SCAN+rVV10": [1.22, 1.22, 5.1, 7.2, 8.6], "optB88-vdW": [1.25, 1.25, 4.8, 6.9, 8.4], "RPBE": [0.38, 0.38, 13.0, 13.1, 13.1], "log10_prefactor": 17.9}, {"step": "Cl* + H* → HCl*", "times": "11", "rev-vdW-DF2": [1.85, 1.92, -6.4, -2.9, -0.5], "r²SCAN+rVV10": [1.98, 2.08, -8.1, -4.3, -1.7], "optB88-vdW": [1.88, 1.98, -7.1, -3.5, -0.9], "RPBE": [1.66, 1.87, -6.0, -2.6, -0.2], "bonds_at_the_saddle": "Cl–H 1.48 Å", "log10_prefactor": 13.9}, {"step": "HCl* → HCl(g)", "times": "11", "rev-vdW-DF2": [0.26, 0.26, 11.2, 11.6, 11.8], "r²SCAN+rVV10": [0.25, 0.25, 11.3, 11.7, 11.9], "optB88-vdW": [0.29, 0.29, 11.0, 11.4, 11.6], "RPBE": [0.04, 0.04, 13.0, 13.1, 13.1], "log10_prefactor": 13.9}]}]}, "competing_reactions": {"fastest_steps_of_each_reactant_and_ligand": {"ZrCp2Cl2*": [{"step": "ZrCp2Cl2* + AlCl2* → ZrCp2Cl* + AlCl3*", "values": "as above"}, {"step": "ZrCp2Cl2* → ZrCp2Cl2(g)", "rev-vdW-DF2": [0.99, 0.99, 7.5, 9.1, 10.3], "r²SCAN+rVV10": [1.04, 1.04, 6.9, 8.7, 9.9], "optB88-vdW": [1.1, 1.1, 6.3, 8.2, 9.5], "RPBE": [0.01, 0.01, 13.0, 13.1, 13.1], "log10_prefactor": 17.8}, {"step": "ZrCp2Cl2* + AlCl3* → ZrCp2Cl* + AlCl4*", "note": "Its top isn't a converged saddle, but is held where a learned potential's was. In DFT further bonds parted beyond its top.", "rev-vdW-DF2": [-0.11, 7.6, 8.4, 9.0], "r²SCAN+rVV10": [-0.02, 0.44, 7.8, 8.6, 9.1], "optB88-vdW": [-0.07, 7.6, 8.4, 9.0], "RPBE": [0.28, 0.76, 4.4, 5.8, 6.8], "log10_prefactor": 12.5}], "AlCl3*": [{"step": "AlCl3* → AlCl2* + Cl*", "values": "as above"}, {"step": "ZrCp2Cl2* + AlCl3* → ZrCp2Cl* + AlCl4*", "values": "as above"}, {"step": "AlCl3* → AlCl3(g)", "values": "as above"}], "H2*": [{"step": "H2* → H2(g)", "values": "as above"}, {"step": "H2* → 2 H*", "values": "as above"}, {"step": "H2* + Cl* → HCl* + H*", "note": "Its top is the highest of several saddles.", "rev-vdW-DF2": [1.34, 1.49, -5.1, -2.6, -0.8], "r²SCAN+rVV10": [1.38, 1.57, -6.0, -3.3, -1.4], "optB88-vdW": [1.39, 1.57, -6.0, -3.3, -1.4], "RPBE": [1.29, 1.59, -6.3, -3.5, -1.6], "bonds_at_the_saddle": "H–H 1.24 Å, H–Cl 1.44 Å", "log10_prefactor": 10.5}], "(Cp)*": [{"step": "(Cp)* → cyclo[CCHCHCHCH]* + H*", "values": "as above"}]}, "the_precursor_alone": {"about": "One dose and purge of the precursor on the clean face at 400 °C, in rev-vdW-DF2's simulation.", "gases_given_off_less_taken_up_per_nm2": {"H2(g)": 2.9, "ZrCp2Cl2(g)": -1.2, "ZrCl4(g)": 0.48, "AlCl(g)": 0.31, "AlCl3(g)": 0.083, "AlCp(g)": 0.035, "C2H2(g)": 0.018}, "left_on_each_nm2": {"C*": 0.94, "cyclo[CCCHCHCH]*": 0.69, "CCHCHCC*": 0.6, "C2*": 0.56, "Zr(cyclo[CCHCHCHCH])*": 0.43, "Zr(Cp)*": 0.29}, "one_of_its_routes": "ZrCp2Cl2(g) → 1/2 Zr(Cp)* + 1/2 ZrCl4(g) + 3/2 cyclo[CCCHCHCH]* + 3/2 H2(g)", "steps": [{"step": "ZrCp2Cl2(g) → ZrCp2Cl2*", "values": "as above"}, {"step": "ZrCp2Cl2* → ZrCp2Cl* + Cl*", "rev-vdW-DF2": [-0.54, 7.6, 8.3, 8.9], "r²SCAN+rVV10": [-0.48, 0.43, 7.2, 8.0, 8.6], "optB88-vdW": [-0.5, 0.43, 7.3, 8.1, 8.6], "RPBE": [-0.3, 0.84, 2.8, 4.4, 5.5], "bonds_at_the_saddle": "Zr–Cl 3.39 Å", "log10_prefactor": 11.8}, {"step": "ZrCp2Cl* → ZrCpCl* + (Cp)*", "values": "as above"}, {"step": "ZrCpCl* → Zr(Cp)* + Cl*", "times": "1/2", "rev-vdW-DF2": [-0.09, 0.53, 7.4, 8.4, 9.1], "r²SCAN+rVV10": [-0.06, 0.61, 6.6, 7.7, 8.5], "optB88-vdW": [-0.09, 0.52, 7.5, 8.5, 9.2], "RPBE": [-0.23, 8.2, 9.0, 9.6], "bonds_at_the_saddle": "Zr–Cl 3.46 Å", "log10_prefactor": 13.0}, {"step": "ZrCpCl* → ZrCl* + (Cp)*", "times": "1/2", "values": "as above"}, {"step": "(Cp)* → cyclo[CCHCHCHCH]* + H*", "times": "3/2", "values": "as above"}, {"step": "cyclo[CCHCHCHCH]* → cyclo[CCCHCHCH]* + H*", "times": "3/2", "values": "as above"}, {"step": "ZrCl* + Cl* → ZrCl2*", "times": "1/2", "rev-vdW-DF2": [-0.1, 0.6, 6.4, 7.6, 8.3], "r²SCAN+rVV10": [-0.11, 0.66, 5.8, 7.0, 7.9], "optB88-vdW": [-0.1, 0.59, 6.5, 7.6, 8.4], "RPBE": [0.0, 0.65, 6.0, 7.2, 8.0], "bonds_at_the_saddle": "Zr–Cl 3.36 Å", "log10_prefactor": 12.8}, {"step": "ZrCl2* + Cl* → ZrCl3*", "times": "1/2", "rev-vdW-DF2": [0.16, 0.55, 6.2, 7.3, 8.0], "r²SCAN+rVV10": [0.21, 0.63, 5.4, 6.6, 7.4], "optB88-vdW": [0.16, 0.54, 6.3, 7.4, 8.1], "RPBE": [0.35, 0.72, 4.5, 5.9, 6.8], "bonds_at_the_saddle": "Zr–Cl 3.37 Å", "log10_prefactor": 12.2}, {"step": "ZrCl3* + Cl* → ZrCl4*", "times": "1/2", "rev-vdW-DF2": [-0.47, 0.5, 7.4, 8.4, 9.0], "r²SCAN+rVV10": [-0.55, 0.57, 6.6, 7.7, 8.5], "optB88-vdW": [-0.49, 7.9, 8.7, 9.3], "RPBE": [-0.35, 7.9, 8.7, 9.3], "bonds_at_the_saddle": "Zr–Cl 5.70 Å", "log10_prefactor": 12.8}, {"step": "ZrCl4* → ZrCl4(g)", "times": "1/2", "rev-vdW-DF2": [2.44, 2.44, -7.7, -3.3, -0.3], "r²SCAN+rVV10": [2.6, 2.6, -9.4, -4.8, -1.6], "optB88-vdW": [2.44, 2.44, -7.7, -3.3, -0.3], "RPBE": [1.11, 1.11, 6.5, 8.4, 9.7], "log10_prefactor": 18.1}, {"step": "2 H* → H2*", "times": "3/2", "values": "as above"}, {"step": "H2* → H2(g)", "times": "3/2", "values": "as above"}]}, "by_thermodynamics": {"about": "Each reactant's most favourable overall reaction by itself or with the film, whatever its rate, among the calculated solids and this network's gases, by rev-vdW-DF2's free energy at 300 °C.", "ZrCp2Cl2": {"reaction": "38/13 ZrAl3(s) + ZrCp2Cl2(g) → 2.026 Al4C3(s) + 51/13 ZrC(s) + 1/3 [AlCl3]2(g) + 5 H2(g)", "electronic energy, and free energy at 200, 300 and 400 °C with each gas at 1 bar, in eV": {"rev-vdW-DF2": [-3.3, -6.66, -7.08, -7.52], "r²SCAN+rVV10": [-3.69, -7.05, -7.47, -7.91], "optB88-vdW": [-4.61, -7.97, -8.39, -8.83], "RPBE": [0.21, -3.15, -3.57, -4.01]}, "agreement": "The functionals agree on the sign at 300 °C, where they differ by up to 4.82 eV, or 73% of its mean size."}, "AlCl3": {"reaction": "AlCl3(g) → 1/2 [AlCl3]2(g)", "electronic energy, and free energy at 200, 300 and 400 °C with each gas at 1 bar, in eV": {"rev-vdW-DF2": [-0.63, -0.22, -0.14, -0.06], "r²SCAN+rVV10": [-0.72, -0.3, -0.23, -0.15], "optB88-vdW": [-0.65, -0.24, -0.16, -0.08], "RPBE": [-0.05, 0.03, 0.11]}}, "H2": "none"}, "decomposition_in_the_gas": {"method": "Single points in Gaussian bases in our DFT code, on PBE0-D3(BJ) structures, for the single steps that a search with the learned potential OrbMol-v2 found likeliest. Saddles have transition-state theory's rates, and bonds that break without one a ceiling, from rejoining at every collision. The rates are for 10 Pa of the vapour in 100 Pa of N2, and are forward ones alone, so less is lost where the products rejoin. Surfaces, chains and routes of several steps aren't counted, and can be far faster. Against 5 measured rates of silanes' and aluminium alkyls' eliminations at high pressure, the rates were off by a mean factor of 18.1 in ωB97M-V, 19.8 in PBE0-D3(BJ) and 86.0 in r²SCAN-D4. As free-energy barriers, in ωB97M-V, 8 differences between them of over 0.2 eV (0.68 on average) were 29% off, and 100% had the right sign. So ωB97M-V missed our pass mark (tenfold, with differences under 50% off and 85% right in sign). No transition metal's rate was checked, nor the slowing at low pressure. These rates aren't in the simulation.", "ZrCp2Cl2": {"fastest_at_400_°C": "ZrCp2Cl2 → ZrCpCl2 + Cp", "log10 of a ceiling on the calculated channels' forward rate per second at 200, 300 and 400 °C": {"ωB97M-V": [-19.7, -12.6, -7.7], "PBE0-D3(BJ)": [-18.7, -11.8, -7.0], "r²SCAN-D4": [-17.4, -10.7, -6.1], "ωB97M(2)": [-21.2, -13.9, -8.8]}}, "AlCl3": {"fastest_at_400_°C": "AlCl3 → AlCl2 + Cl", "log10 of a ceiling on the calculated channels' forward rate per second at 200, 300 and 400 °C": {"ωB97M-V": [-40.4, -30.4, -24.0], "PBE0-D3(BJ)": [-38.6, -28.8, -22.6], "r²SCAN-D4": [-38.8, -29.1, -22.9], "ωB97M(2)": [-39.3, -29.6, -23.4], "CCSD(T)": [-39.3, -29.6, -23.4]}, "notes_on_the_results": {"doubts": ["The splitting of Al2Cl6 isn't counted as decomposition. In ωB97M-V, 0.134% of the formula units in 10 Pa are single AlCl3 at 100 °C, and 99.8% at 400 °C. The total lacks their reactions with each other, and the oligomers' own channels."]}}, "H2": {"fastest_at_400_°C": "H2 → 2 H", "log10 of a ceiling on the calculated channels' forward rate per second at 200, 300 and 400 °C": {"ωB97M-V": [-39.8, -31.6, -25.8], "PBE0-D3(BJ)": [-38.0, -30.1, -24.5], "r²SCAN-D4": [-39.4, -31.3, -25.6], "ωB97M(2)": [-39.8, -31.6, -25.8], "CCSD(T)": [-40.2, -31.9, -26.1]}}}}, "simulated_growth": {"about": "Simulated every 25 °C. Growth is the metal's atoms a nm² in the last cycle, and counts from 0.15. It's unlimited, as in chemical vapour deposition, if it's over 30 or if a dose of the precursor by itself still deposits over a quarter as much after 200 to 1,900 s of it, on the shared steps, which lack any traps or routes that this cycle's add. That deposit may then still be changing, by tenfold or more. What one reactant deposits otherwise is named at about that share, and etching is a net loss of the metal. Such rates assume an endless supply of gas. Self-limited growth needn't be saturated, since the cycle may clear the residues that stop a reactant by itself. A window is where growth is self-limited, the metal's share of the deposit is within 9 at.% of the film's, the precursor doesn't go on depositing with its residues, and no foreign solid is named. One is named only if it's favoured at the end of every dose (in unlimited growth, of the precursor's), among the elements and the incomplete set of compounds, nearly all binary, that were calculated. The face also has to hold over one atom a nm² of each of its foreign elements, even if only in whole ligands, so a solid may be favoured within a window too. Of several, the one that gains most for each of its atoms is named, though another may be more stable. All four functionals put every checked deposition from a halide, a carbonyl or RuO4 too far uphill, by about half of its enthalpy's mean size, so a lack of growth, or etching, may be false even where they agree.", "doubt": "The precursor's carbon has no sink in the model's main runs, so any that stays shuts the face, and limits the growth by assumption. A lack of deposition by the precursor alone, or a window's upper end, is therefore no sign that it's stable. In the other limit, if its carbon can also become graphite with no barrier, which may be too easy, the precursor alone first goes on depositing at 375 °C in rev-vdW-DF2. Only bare C atoms and chains become graphite, so any other fragments can jam the face, and delay that by over 100 K. In rev-vdW-DF2 at 350 to 400 °C a dose converts or removes nearly all of the main solid in the one layer within reach, so with a deeper reach it might go on.", "rev-vdW-DF2": {"outcomes": {"50 °C": "no growth of ZrAl3, with solid ZrCl2 favoured", "75 °C": "no growth of ZrAl3", "100 to 275 °C": "no growth of ZrAl3, with solid ZrC favoured", "300 to 325 °C": "etching, with solid ZrC favoured", "350 °C": "etching, with solid ZrC favoured; a dose converts or removes nearly all of the main solid within reach, so the amounts may depend on that assumed depth", "375 to 425 °C": "etching, with solid C favoured; a dose converts or removes nearly all of the main solid within reach, so the amounts may depend on that assumed depth", "450 to 650 °C": "etching; a dose converts or removes nearly all of the main solid within reach, so the amounts may depend on that assumed depth"}, "°C": [100, 150, 200, 250, 300, 350, 400], "Zr in a cycle": [0, 0, 0, -0.029, -3.7, -3.8], "Al in a cycle": [-0.0054, -0.0052, -0.011, -0.088, -1.4, -11, -11], "Zr from the precursor alone, with no sink for its carbon": [0, 0, 0, 0, 0, 0, 0], "Zr from the precursor alone, if its residues can form solids, and its carbon graphite, with no barrier": [0, 0, 0, 0, 0, 0.055, 0.4], "still_changing_in_the_last_cycle": "125 °C", "where_the_film_loses_almost_only_Al,_which_can't_last": "100 and 150 to 225 °C", "C left in broken ligands by its first dose": [1.2, 5.5, 6.1, 6.3, 7.2, 9.8, 11], "at_275_°C_where_the_cycles_give_no_growth": {"left_on_each_nm2": {"cyclo[CCCHCHCH]*": 2.2, "AlCl3*": 1.9, "Cl*": 0.35, "AlCl2*": 0.12}}}, "r²SCAN+rVV10": {"outcomes": {"50 to 125 °C": "no growth of ZrAl3", "150 to 375 °C": "no growth of ZrAl3, with solid ZrC favoured", "400 to 475 °C": "etching, with solid ZrC favoured", "500 °C": "etching, with solid C favoured; a dose converts or removes nearly all of the main solid within reach, so the amounts may depend on that assumed depth", "525 to 650 °C": "etching; a dose converts or removes nearly all of the main solid within reach, so the amounts may depend on that assumed depth"}, "°C": [100, 150, 200, 250, 300, 350, 400], "Zr in a cycle": [0, 0, 0, 0, -0.028, -0.095, -0.16], "Al in a cycle": [0, -0.0077, -0.007, -0.016, -0.085, -0.28, -0.49], "Zr from the precursor alone, with no sink for its carbon": [0, 0, 0, 0, 0, 0, 0.0058], "Zr from the precursor alone, if its residues can form solids, and its carbon graphite, with no barrier": [0, 0, 0, 0, 0, 0, 0.072], "still_changing_in_the_last_cycle": "150 °C", "where_the_film_loses_almost_only_Al,_which_can't_last": "125 and 175 to 275 °C", "C left in broken ligands by its first dose": [0.13, 3.9, 5.9, 5.7, 5.8, 6.6, 8.4], "at_375_°C_where_the_cycles_give_no_growth": {"left_on_each_nm2": {"cyclo[CCCHCHCH]*": 1.0, "CCHCHCC*": 0.68, "C*": 0.41, "Cl*": 0.25}}}, "optB88-vdW": {"outcomes": {"50 to 75 °C": "no growth of ZrAl3, with solid ZrCl2 favoured", "100 to 225 °C": "no growth of ZrAl3, with solid ZrC favoured", "250 to 275 °C": "etching, with solid ZrC favoured", "300 °C": "etching, with solid ZrC favoured; a dose converts or removes nearly all of the main solid within reach, so the amounts may depend on that assumed depth", "325 to 475 °C": "etching, with solid C favoured; a dose converts or removes nearly all of the main solid within reach, so the amounts may depend on that assumed depth", "500 to 650 °C": "etching; a dose converts or removes nearly all of the main solid within reach, so the amounts may depend on that assumed depth"}, "°C": [100, 150, 200, 250, 300, 350, 400], "Zr in a cycle": [0, 0, -0.02, -0.2, -1.7, -3.8, -3.8], "Al in a cycle": [-0.021, -0.031, -0.06, -0.61, -5.0, -11, -11], "Zr from the precursor alone, with no sink for its carbon": [0, 0, 0, 0, 0, 0.0059, 0], "Zr from the precursor alone, if its residues can form solids, and its carbon graphite, with no barrier": [0, 0, 0, 0, 0, 0.03, 0.0065], "still_changing_in_the_last_cycle": "100 °C", "where_the_film_loses_almost_only_Al,_which_can't_last": "75 and 150 to 175 °C", "C left in broken ligands by its first dose": [0.13, 2.6, 5.8, 6.4, 7.2, 9.2, 9.5], "at_225_°C_where_the_cycles_give_no_growth": {"left_on_each_nm2": {"AlCl3*": 3.0, "cyclo[CCCHCHCH]*": 1.8, "Cl*": 0.69, "CH2*": 0.2}}}, "RPBE": {"outcomes": {"50 to 225 °C": "no growth of ZrAl3", "250 to 275 °C": "etching", "300 to 650 °C": "etching; a dose converts or removes nearly all of the main solid within reach, so the amounts may depend on that assumed depth"}, "°C": [100, 150, 200, 250, 300, 350, 400], "Zr in a cycle": [0, 0, -0.0096, -0.3, -3.8, -3.8, -3.8], "Al in a cycle": [0, -0.008, -0.032, -0.89, -11, -11, -11], "Zr from the precursor alone, with no sink for its carbon": [0, 0, 0, 0, 0, 0, 0], "Zr from the precursor alone, if its residues can form solids, and its carbon graphite, with no barrier": [0, 0, 0, 0, 0, 0, 0], "still_changing_in_the_last_cycle": "200 °C", "where_the_film_loses_almost_only_Al,_which_can't_last": "125 to 175 °C", "C left in broken ligands by its first dose": [0, 0, 0, 0, 0, 0, 0], "at_225_°C_where_the_cycles_give_no_growth": {"left_on_each_nm2": {"Cl*": 1.2}}}, "rev-vdW-DF2, if every adsorbate crowds every other": {"50 °C": "no growth of ZrAl3, with solid ZrCl2 favoured", "75 to 125 °C": "no growth of ZrAl3, with solid ZrC favoured", "150 to 200 °C": "no growth of ZrAl3", "225 to 275 °C": "no growth of ZrAl3, with solid ZrC favoured", "300 to 325 °C": "etching, with solid ZrC favoured", "350 °C": "etching, with solid ZrC favoured; a dose converts or removes nearly all of the main solid within reach, so the amounts may depend on that assumed depth", "375 to 425 °C": "etching, with solid C favoured; a dose converts or removes nearly all of the main solid within reach, so the amounts may depend on that assumed depth", "450 to 650 °C": "etching; a dose converts or removes nearly all of the main solid within reach, so the amounts may depend on that assumed depth"}, "rev-vdW-DF2, if a metal atom can join or leave the film with one halogen, as at a kink": {"50 to 75 °C": "no growth of ZrAl3", "100 to 225 °C": "no growth of ZrAl3, with solid ZrC favoured", "250 to 275 °C": "etching, with solid ZrC favoured", "300 to 425 °C": "etching, with solid C favoured; a dose converts or removes nearly all of the main solid within reach, so the amounts may depend on that assumed depth", "450 to 650 °C": "etching; a dose converts or removes nearly all of the main solid within reach, so the amounts may depend on that assumed depth"}}, "one_simulated_cycle": {"about": "Cycle 7 of rev-vdW-DF2's simulation at 400 °C, on each nm². Only the largest amounts are given.", "doses": [{"dose": "ZrCp2Cl2", "gases_given_off_less_taken_up": {"H2(g)": 1.4, "ZrCp2Cl2(g)": -0.74, "ZrCl4(g)": 0.5, "AlCl3(g)": 0.49, "AlCl(g)": 0.32, "AlCp(g)": 0.13, "C2H2(g)": 0.093}, "left_after_its_purge": {"CCHCHCC*": 0.99, "cyclo[CCCHCHCH]*": 0.97, "C*": 0.8, "C2*": 0.49, "Zr(cyclo[CCHCHCHCH])*": 0.17, "Zr(Cp)*": 0.099}, "change_in_solids": {"ZrAl3(s)": -0.91, "ZrAl2(s)": 0.79, "Zr2Al3(s)": 0.045}}, {"dose": "AlCl3", "gases_given_off_less_taken_up": {"AlCl(g)": 24, "AlCl3(g)": -15, "ZrCl4(g)": 3.9, "AlHCl2(g)": 1.3, "AlCpCl2(g)": 0.22, "[AlCl3]2(g)": -0.2, "C2H2(g)": 0.13}, "left_after_its_purge": {"Cl*": 2.4, "C2*": 1.4, "CCHCHCC*": 1.4, "C*": 0.89, "AlCl4*": 0.42, "cyclo[CCCHCHCH]*": 0.066}, "change_in_solids": {"ZrAl3(s)": -2.8, "ZrAl2(s)": -0.79, "Zr2Al3(s)": -0.045}}, {"dose": "H2", "gases_given_off_less_taken_up": {"H2(g)": -2.3, "C2H2(g)": 2.2, "HCl(g)": 0.45, "AlCl3(g)": 0.42, "C2H4(g)": 0.041, "CpH(g)": 0.033, "ZrCp2Cl2(g)": 0.012}, "left_after_its_purge": {"Cl*": 2.3, "C*": 0.85, "C2*": 0.49, "cyclo[CCCHCHCH]*": 0.47}, "change_in_solids": {}}]}, "simulated_window_up_to_400_°C": {"rev-vdW-DF2": "none", "r²SCAN+rVV10": "none", "optB88-vdW": "none", "RPBE": "none", "agreement": "No functional has one.", "rev-vdW-DF2, if every adsorbate crowds every other": "none", "rev-vdW-DF2, if a metal atom can join or leave the film with one halogen, as at a kink": "none"}}